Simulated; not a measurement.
{"formula": "Hg2ZnSe3", "space_group": "Cc", "property": "vacancy", "of": {"defect": "Zn vacancy", "charge": 0}, "method": {"name": "r²SCAN+rVV10 supercell, relaxed in a fixed cell", "program": "dft", "known_error": "In 25 pure metals the vacancy's energy was 0.3 eV from the measured one on average and up to 1.1 eV off; no alloy or metallic compound was checked, and of magnetic compounds only two oxides, whose O vacancies were 0.3 and 0.9 eV too high."}, "notes": ["It is in a supercell of 48 atoms that repeats every 11.1 Å.", "Its cell was run without spin, so no moment was looked for. The defect shifts the Fermi level of so small a cell, so the energy can lie 0.5 eV above a lone defect's.", "In the compound the chemical potential of Zn is at most its element's, and wherever it is lower, the vacancy costs less by as much.", "The values leave out spin–orbit coupling."], "caution": "The crystal's structure or ground state is in some doubt; see the notes after the results.", "values": {"formation_energy_with_its_atom_put_in_its_element_eV": 3.02, "the_same_with_no_atom_moved_eV": 3.44, "element_as": "hcp Zn (space group P6_3/mmc)", "change_of_net_moment_muB": null}, "structure": {"cell": {"a": 7.29, "b": 12.711, "c": 7.276, "beta": 109.05}, "sites": [["Hg", "4a", 0, 0.0847, 0], ["Hg", "4a", 0.0058, 0.2569, 0.5009], ["Zn", "4a", 0.0007, 0.4203, -0.0008], ["Se", "4a", 0.1147, 0.4287, 0.3566], ["Se", "4a", 0.1213, 0.2623, 0.8863], ["Se", "4a", 0.1468, 0.0852, 0.3861]], "relaxed_in": "r²SCAN+rVV10", "starting_structure": "a calculated one from the Alexandria database"}, "ground_state": {"method": "r²SCAN+rVV10", "program": "dft", "energy_above_hull_meV_per_atom": 23, "magnetic_order": "none"}, "notes_on_the_results": {"notes": ["Relaxing moves the nearest atoms: 4 Se by 0.19 Å inwards on average.", "A learned potential (PET-OMat) gave DFT its first guess, and found no other low minimum by pushing the atoms around this vacancy.", "The remaining notes are on the crystal's structure and ground state.", "The ground state's bands, in r²SCAN+rVV10, touch or overlap only slightly, and that functional can close a real gap."]}, "run_times": {"this_property": ["The learned potential PET-OMat, relaxations of a supercell with a vacancy (47 atoms, 1 defect position): 48 s on 16 vCPUs (AMD EPYC).", "r²SCAN+rVV10 relaxation in a fixed cell, 2 runs (16 k-points, 5 steps): 57 s (48 atoms) and 69 s (47 atoms) on 16 vCPUs (AMD EPYC).", "r²SCAN+rVV10 single point, 2 runs (12 atoms): 18 s (64 k-points) and 2.0 min (480 k-points) on 4 vCPUs.", "r²SCAN+rVV10 single point, 2 runs (47 atoms): 28 s (16 k-points) and 3.5 min (120 k-points) on 16 vCPUs.", "Together these used 2.0 vCPU-hours.", "Its runs, timed or not, include those on the perfect crystal, but not any shared ones behind its element's energy."]}}